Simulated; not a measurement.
{"subject": "A step of wet etching: the Si–N bond of Si(NHSiH₃)F₂–NHSiH₃, attacked in water by OH⁻ with N(CH₃)₄⁺, with 3 further water molecules", "context": "The cluster is a free molecule that stands for one site of silicon nitride, with no lattice to hold it. The etchant is met in concentrated TMAH. Clusters and etchants are crossed systematically, so this needn't be a workable etch, and one step's rate isn't a film's etch rate.", "cluster_smiles": "F[Si:1](F)(N[SiH3])[NH:2][SiH3]", "etchant_smiles": "[OH-:3].C[N+](C)(C)C", "numbered_atoms": "1 is the centre, 2 leaves it, and 3 or an atom like it attacks. Protons on N, O, S and halogens are free to move, so the names are of the starting forms.", "total_charge": 0, "method": {"search": "A learned potential (OrbMol-v2), with a correction for the solvent that we fitted to DFT, searched at random for the complexes, intermediates and saddles, with protons passing directly or by way of the other molecules. It kept only paths on which the named etchant breaks the named bond, though a water may bind the centre too, and which leave the cluster's other bonds whole. So an attack by another of the molecules, on another bond or on a capping group may be faster. Most of that search ran on a quicker network that we taught to copy the potential, which then refined the lowest. All structures are closed shells, so no path by way of radicals, or of the solid's own electrons and holes, was searched.", "structures_and_vibrations": "B3LYP-D4 in PySCF, in a C-PCM continuum of water with SMD's radii (but at least 2 Å for metals), then converged the lowest candidates, followed each saddle downhill to both its ends by relaxations in short steps, and gave the vibrations, by differences of its forces. Its basis is def2-SVP on H to F, and def2-TZVP on heavier atoms without the main groups' f functions, with diffuse functions on N, chalcogens and halogens. Every structure, vibration and energy here is from DFT or beyond. ", "energies": "Final energies are single points by PySCF, in the def2-TZVPD basis with density fitting, in SMD's continuum of water at 25 °C, with SMD18's radii for Br and I and at least 2 Å for each metal. Elements past Kr have def2's scalar-relativistic core potentials, and there is no other relativity, no spin–orbit coupling and no counterpoise correction. The second continuum is C-PCM, with 1.2 times the van der Waals radii (1.32 Å for H, and at least 2.4 Å for metals) and no surface tensions. The values in a vacuum are on the same structures. There most ions with two or more negative charges don't bind their last electrons, which only the basis holds in. CCSD(T) is a composite estimate of its basis limit in a vacuum, with ωB97M-V's solvation energy added: Hartree–Fock in quadruple zeta, MP2's correlation extrapolated from triple and quadruple zeta (both by PySCF), and Psi4's DLPNO-CCSD(T) less its local MP2 in triple zeta, with its normal cut-offs, but for a tight one on pairs and looser ones on triples. The bases are jun-cc-pV(n+d)Z for H, B to F and Al to Cl, cc-pwCVnZ for the d block, and aug-cc-pwCVnZ less its highest diffuse shell for the heavier p block, with core potentials from Cu on. The d block's outer cores and the heavier p block's d shells are correlated, and other cores are frozen. On 14 small reactions of ours, the local approximation was 0.014 eV (0.6% of their mean size) from canonical CCSD(T) on average, and at most 0.04 eV (3%), and bound every complex a little too weakly.", "charges_and_bond_orders": "Charges, Wiberg's bond orders (both in intrinsic atomic orbitals) and frontier levels are ωB97M-V's in SMD. Atoms are numbered by their lines in that point's own structure, and angles are in degrees.", "free_energies": "A free energy adds to each method's energy the zero-point and thermal terms of a rigid rotor and harmonic oscillator, with Grimme's free-rotor entropy for soft modes, at 1 mol/L. Each state is the lowest arrangement that was found for it, with no symmetry number or entropy of conformers, so values are for one bond. Changes of conformer and of hydrogen bonds, the moves of protons away from an intermediate's centre or within the reactants' and products' complexes, and a metal's uptake of water are all taken to be fast.", "barriers_and_rates": "The barrier is the largest rise in free energy along the path, from the separate reactants, their complex, or any intermediate that is reached before that rise's top. B3LYP-D4, with estimated thermal terms, judges which minima off the path are so reached. But where such a minimum seemed deep enough to raise the barrier, and its way in lay within about 30 kJ/mol of that top, ωB97M-V at 25 °C settles it for all methods. Every method's barrier is along the path that is lowest by ωB97M-V, which needn't be its own lowest. Rates are Eyring's, with no tunnelling or recrossing. The continuum is that of pure water at 25 °C at every temperature, which is a rough stand-in for a hot or concentrated bath, and its own entropy is counted in the energy. Bringing molecules together costs a gas's entropy here, so a barrier from the separate reactants probably grows too fast with temperature, by roughly 15 kJ/mol in 100 K, and these rates give no reliable activation energy."}, "known_errors": "These calculations missed their check against measurements, in every method. On 31 measured rates of molecules in water, ωB97M-V's barriers are 13 kJ/mol (17%) off on average, which is over a hundredfold in rate. It orders 49 of 53 clearly different pairs of molecules' rates rightly, but its differences are about as far off as the measured ones are large. Against 19 etch rates of Si, Ge and their compounds, each taken as one site's barrier, it's 27 kJ/mol (30%) off, and orders only 16 of 21 clear pairs rightly, so it doesn't predict selectivities. Its 22 activation energies are 30 kJ/mol (51%) too low on average. No molecule tested an oxidation, fluoride's attack on Si, or any bond of Si or Ge but Si–O, and nothing tested HfO₂, ZrO₂, a low-k film or any III–V compound but AlN. For Si–N bonds, ωB97M-V's barriers are 38 kJ/mol (40%) too low on average against six etch rates of silicon nitride, and they wrongly make it faster than silica in dilute HF. Water's own path also runs in such a bath, so a barrier above water's doesn't mean that this etchant slows the step. In our own tests, three new searches in place of the one, with an earlier and less thorough way of following them up, moved 102 barriers by 4 kJ/mol (6%) on average, 13 of them by over 10, and by at most 26. Converging and vibrating the structures again in a triple-zeta basis on every atom moved 21 smaller cases' barriers by 1.2 kJ/mol (1.4%) on average, and by at most 4. The forces leave out the grid's response. Adding it, on a finer grid, moved 34 structures' free energies by 0.3 kJ/mol on average (0.4% of a typical barrier), and by at most 3.", "separate_reactants": {"about": "The zero of every level is the cluster alone at 1 mol/L, and the etchant together with its waters at 1 mol/L, each in the continuum. That leaves out the coming together of C₄H₁₂N⁺ and OH⁻ from a dilute bath, whose free energy is +6 kJ/mol by ωB97M-V at 1 mol/L, from three waters round each.", "cluster": {"centre": "Si2", "centre's_charge": 1.96, "centre's_neighbours": [{"atoms": "Si2–N6", "group": "NH(Si), which leaves", "length_ang": 1.686, "bond_order": 0.83, "charge": -1.21, "hydrogen_bonds_accepted": 0}, {"atoms": "Si2–F1", "group": "F", "length_ang": 1.614, "bond_order": 0.62, "charge": -0.58, "hydrogen_bonds_accepted": 0, "angle_from_the_leaving_atom": 106}, {"atoms": "Si2–F3", "group": "F", "length_ang": 1.614, "bond_order": 0.62, "charge": -0.58, "hydrogen_bonds_accepted": 0, "angle_from_the_leaving_atom": 114}, {"atoms": "Si2–N4", "group": "NH(Si)", "length_ang": 1.686, "bond_order": 0.83, "charge": -1.21, "hydrogen_bonds_accepted": 0, "angle_from_the_leaving_atom": 114}], "highest_filled_eV": -10.273, "lowest_empty_eV": 0.793}, "etchant_with_its_waters": {"molecules": "C₄H₁₂N⁺ + OH⁻ + 3 H₂O", "highest_filled_eV": -9.823}}, "mechanism": "associative: the centre takes a new group, and the bond breaks afterwards", "lowest_path_found": [{"point": "the reactants' complex", "molecules": "Si₃H₈N₂F₂ + C₄H₁₂N⁺ + OH⁻ + 3 H₂O", "free_energy_at_25_C_kJ_per_mol": {"ωB97M-V": 23.9, "PBE0-D3(BJ)": 20.6, "r²SCAN-D4": 17.8, "LC-ωPBE-D3(BJ)": 28.1, "ωB97M-V in C-PCM": 16.5}, "energy_without_thermal_terms_by_ωB97M-V_kJ_per_mol": -41.8, "centre": "Si2", "centre's_charge": 1.93, "centre's_neighbours": [{"atoms": "Si2–N6", "group": "NH(Si), which leaves", "length_ang": 1.675, "bond_order": 0.86, "charge": -1.23, "hydrogen_bonds_accepted": 0}, {"atoms": "Si2–F1", "group": "F", "length_ang": 1.621, "bond_order": 0.61, "charge": -0.59, "hydrogen_bonds_accepted": 0, "angle_from_the_leaving_atom": 114}, {"atoms": "Si2–F3", "group": "F", "length_ang": 1.62, "bond_order": 0.61, "charge": -0.59, "hydrogen_bonds_accepted": 0, "angle_from_the_leaving_atom": 108}, {"atoms": "Si2–N4", "group": "NH(Si)", "length_ang": 1.685, "bond_order": 0.84, "charge": -1.21, "hydrogen_bonds_accepted": 0, "angle_from_the_leaving_atom": 114}]}, {"point": "saddle 1", "what": "Between the two ends of its descents, Si2–O8 forms and H42 moves from O8 to O16.", "unstable_mode_per_cm": "25i", "that_mode_mostly_changes": ["Si2–O8"], "free_energy_at_25_C_kJ_per_mol": {"ωB97M-V": 23.6, "PBE0-D3(BJ)": 25.1, "r²SCAN-D4": 21.4, "LC-ωPBE-D3(BJ)": 27.7, "ωB97M-V in C-PCM": 17.4}, "energy_without_thermal_terms_by_ωB97M-V_kJ_per_mol": -34.2, "note": "By ωB97M-V, with the thermal terms, it lies under a neighbouring minimum, and so is no barrier from that side.", "centre": "Si2", "centre's_charge": 1.94, "centre's_neighbours": [{"atoms": "Si2–N6", "group": "NH(Si), which leaves", "length_ang": 1.685, "bond_order": 0.83, "charge": -1.22, "hydrogen_bonds_accepted": 0}, {"atoms": "Si2–F1", "group": "F", "length_ang": 1.617, "bond_order": 0.62, "charge": -0.58, "hydrogen_bonds_accepted": 0, "angle_from_the_leaving_atom": 111}, {"atoms": "Si2–F3", "group": "F", "length_ang": 1.622, "bond_order": 0.61, "charge": -0.58, "hydrogen_bonds_accepted": 0, "angle_from_the_leaving_atom": 105}, {"atoms": "Si2–N4", "group": "NH(Si)", "length_ang": 1.692, "bond_order": 0.8, "charge": -1.21, "hydrogen_bonds_accepted": 0, "angle_from_the_leaving_atom": 121}, {"atoms": "Si2–O8", "group": "OH₂", "length_ang": 3.089, "bond_order": 0.04, "charge": -0.84, "hydrogen_bonds_accepted": 1, "angle_from_the_leaving_atom": 81}], "other_imaginary_modes_counted_as_real_per_cm": ["60i"]}, {"point": "intermediate 1", "what": "an adduct", "molecules": "Si₃H₉N₂OF₂⁻ + C₄H₁₂N⁺ + 3 H₂O", "free_energy_at_25_C_kJ_per_mol": {"ωB97M-V": -55.6, "PBE0-D3(BJ)": -47.4, "r²SCAN-D4": -52.0, "LC-ωPBE-D3(BJ)": -52.2, "ωB97M-V in C-PCM": -60.9}, "energy_without_thermal_terms_by_ωB97M-V_kJ_per_mol": -140.1, "centre": "Si2", "centre's_charge": 1.85, "centre's_neighbours": [{"atoms": "Si2–N6", "group": "NH(Si), which leaves", "length_ang": 1.755, "bond_order": 0.7, "charge": -1.17, "hydrogen_bonds_accepted": 1}, {"atoms": "Si2–F1", "group": "F", "length_ang": 1.757, "bond_order": 0.45, "charge": -0.63, "hydrogen_bonds_accepted": 1, "angle_from_the_leaving_atom": 90}, {"atoms": "Si2–F3", "group": "F", "length_ang": 1.734, "bond_order": 0.45, "charge": -0.63, "hydrogen_bonds_accepted": 0, "angle_from_the_leaving_atom": 90}, {"atoms": "Si2–N4", "group": "NH(Si)", "length_ang": 1.733, "bond_order": 0.75, "charge": -1.18, "hydrogen_bonds_accepted": 0, "angle_from_the_leaving_atom": 122}, {"atoms": "Si2–O8", "group": "OH", "length_ang": 1.695, "bond_order": 0.67, "charge": -0.87, "hydrogen_bonds_accepted": 1, "angle_from_the_leaving_atom": 118}]}, {"point": "saddle 2", "what": "Between the two ends of its descents, H38 moves from O14 to N6.", "unstable_mode_per_cm": "844i", "that_mode_mostly_changes": ["O14–H38", "N6–H38"], "free_energy_at_25_C_kJ_per_mol": {"ωB97M-V": -3.5, "PBE0-D3(BJ)": -3.8, "r²SCAN-D4": -11.4, "LC-ωPBE-D3(BJ)": -5.5, "ωB97M-V in C-PCM": -6.7}, "energy_without_thermal_terms_by_ωB97M-V_kJ_per_mol": -75.3, "centre": "Si2", "centre's_charge": 1.87, "centre's_neighbours": [{"atoms": "Si2–N6", "group": "NH₂(Si), which leaves", "length_ang": 1.902, "bond_order": 0.51, "charge": -1.03, "hydrogen_bonds_accepted": 0}, {"atoms": "Si2–F1", "group": "F", "length_ang": 1.656, "bond_order": 0.57, "charge": -0.61, "hydrogen_bonds_accepted": 0, "angle_from_the_leaving_atom": 89}, {"atoms": "Si2–F3", "group": "F", "length_ang": 1.729, "bond_order": 0.48, "charge": -0.64, "hydrogen_bonds_accepted": 0, "angle_from_the_leaving_atom": 177}, {"atoms": "Si2–N4", "group": "NH(Si)", "length_ang": 1.724, "bond_order": 0.76, "charge": -1.18, "hydrogen_bonds_accepted": 0, "angle_from_the_leaving_atom": 93}, {"atoms": "Si2–O8", "group": "OH", "length_ang": 1.683, "bond_order": 0.68, "charge": -0.88, "hydrogen_bonds_accepted": 1, "angle_from_the_leaving_atom": 88}], "other_changing_bonds": [{"atoms": "N6–H38", "length_ang": 1.224, "bond_order": 0.5}, {"atoms": "O14–H38", "length_ang": 1.306, "bond_order": 0.35}]}, {"point": "intermediate 2", "what": "an adduct", "molecules": "Si₃H₁₀N₂OF₂ + C₄H₁₂N⁺ + OH⁻ + 2 H₂O", "free_energy_at_25_C_kJ_per_mol": {"ωB97M-V": -4.7, "PBE0-D3(BJ)": -2.7, "r²SCAN-D4": -10.6, "LC-ωPBE-D3(BJ)": -2.8, "ωB97M-V in C-PCM": -14.2}, "energy_without_thermal_terms_by_ωB97M-V_kJ_per_mol": -80.2, "note": "It's the same molecule as intermediate 3, but for its conformer and any protons away from the centre, with a like group named as the one that leaves. So no saddle need be crossed between them.", "centre": "Si2", "centre's_charge": 1.88, "centre's_neighbours": [{"atoms": "Si2–N6", "group": "NH₂(Si), which leaves", "length_ang": 2.022, "bond_order": 0.4, "charge": -0.95, "hydrogen_bonds_accepted": 0}, {"atoms": "Si2–F1", "group": "F", "length_ang": 1.651, "bond_order": 0.57, "charge": -0.61, "hydrogen_bonds_accepted": 0, "angle_from_the_leaving_atom": 85}, {"atoms": "Si2–F3", "group": "F", "length_ang": 1.707, "bond_order": 0.49, "charge": -0.63, "hydrogen_bonds_accepted": 0, "angle_from_the_leaving_atom": 174}, {"atoms": "Si2–N4", "group": "NH(Si)", "length_ang": 1.727, "bond_order": 0.75, "charge": -1.18, "hydrogen_bonds_accepted": 0, "angle_from_the_leaving_atom": 90}, {"atoms": "Si2–O8", "group": "OH", "length_ang": 1.635, "bond_order": 0.79, "charge": -0.96, "hydrogen_bonds_accepted": 0, "angle_from_the_leaving_atom": 92}]}, {"point": "saddle 3", "what": "Between the two ends of its descents, Si2–N6 breaks and H39 moves from O8 to O14.", "unstable_mode_per_cm": "334i", "that_mode_mostly_changes": ["O14–H39", "O8–H39"], "free_energy_at_25_C_kJ_per_mol": {"ωB97M-V": -8.9, "PBE0-D3(BJ)": -6.8, "r²SCAN-D4": -15.4, "LC-ωPBE-D3(BJ)": -8.9, "ωB97M-V in C-PCM": -14.7}, "energy_without_thermal_terms_by_ωB97M-V_kJ_per_mol": -70.6, "note": "By ωB97M-V, with the thermal terms, it lies under a neighbouring minimum, and so is no barrier from that side.", "centre": "Si2", "centre's_charge": 1.87, "centre's_neighbours": [{"atoms": "Si2–N6", "group": "NH₂(Si), which leaves", "length_ang": 2.072, "bond_order": 0.38, "charge": -0.95, "hydrogen_bonds_accepted": 0}, {"atoms": "Si2–F1", "group": "F", "length_ang": 1.654, "bond_order": 0.56, "charge": -0.6, "hydrogen_bonds_accepted": 0, "angle_from_the_leaving_atom": 84}, {"atoms": "Si2–F3", "group": "F", "length_ang": 1.704, "bond_order": 0.5, "charge": -0.63, "hydrogen_bonds_accepted": 0, "angle_from_the_leaving_atom": 174}, {"atoms": "Si2–N4", "group": "NH(Si)", "length_ang": 1.724, "bond_order": 0.76, "charge": -1.19, "hydrogen_bonds_accepted": 0, "angle_from_the_leaving_atom": 89}, {"atoms": "Si2–O8", "group": "OH", "length_ang": 1.627, "bond_order": 0.81, "charge": -0.96, "hydrogen_bonds_accepted": 1, "angle_from_the_leaving_atom": 90}], "other_changing_bonds": [{"atoms": "O8–H39", "length_ang": 1.123, "bond_order": 0.51}, {"atoms": "O14–H39", "length_ang": 1.312, "bond_order": 0.35}], "other_imaginary_modes_counted_as_real_per_cm": ["10i"]}, {"point": "the products' complex", "molecules": "Si₂H₆NO₂F₂⁻ + C₄H₁₂N⁺ + SiH₅N + 2 H₂O", "free_energy_at_25_C_kJ_per_mol": {"ωB97M-V": -81.8, "PBE0-D3(BJ)": -71.3, "r²SCAN-D4": -79.0, "LC-ωPBE-D3(BJ)": -75.3, "ωB97M-V in C-PCM": -88.7}, "energy_without_thermal_terms_by_ωB97M-V_kJ_per_mol": -160.0, "centre": "Si2", "centre's_charge": 1.89, "centre's_neighbours": [{"atoms": "Si2–N6", "group": "NH₂(Si), which leaves", "length_ang": 3.944, "bond_order": 0, "charge": -1.01, "hydrogen_bonds_accepted": 1}, {"atoms": "Si2–F1", "group": "F", "length_ang": 1.758, "bond_order": 0.45, "charge": -0.64, "hydrogen_bonds_accepted": 1}, {"atoms": "Si2–F3", "group": "F", "length_ang": 1.73, "bond_order": 0.46, "charge": -0.65, "hydrogen_bonds_accepted": 0}, {"atoms": "Si2–N4", "group": "NH(Si)", "length_ang": 1.735, "bond_order": 0.73, "charge": -1.19, "hydrogen_bonds_accepted": 0}, {"atoms": "Si2–O8", "group": "OH", "length_ang": 1.676, "bond_order": 0.69, "charge": -0.89, "hydrogen_bonds_accepted": 1}, {"atoms": "Si2–O16", "group": "OH", "length_ang": 1.685, "bond_order": 0.69, "charge": -0.93, "hydrogen_bonds_accepted": 0}]}], "barrier": {"at_25_C_kJ_per_mol": {"ωB97M-V": 52.1, "PBE0-D3(BJ)": 44.7, "r²SCAN-D4": 41.4, "LC-ωPBE-D3(BJ)": 49.4, "ωB97M-V in C-PCM": 54.2}, "range_over_the_methods_kJ_per_mol": 12.8, "that_range_as_percent_of_ωB97M-V's_barrier": 25, "by_ωB97M-V_it_runs": "from intermediate 1 to saddle 2", "its_parts_by_ωB97M-V_kJ_per_mol": {"energy_in_a_vacuum": 75.4, "the_continuum": -10.6, "zero_point_energy": -13.0, "thermal_enthalpy": -1.2, "minus_T_times_entropy": 1.5}, "the_same_rise_by_the_structures'_B3LYP-D4_kJ_per_mol": 48.4}, "rates": [{"celsius": 25, "barrier_by_ωB97M-V_kJ_per_mol": 52.1, "log10_of_the_rate_per_second_with_1_mol_per_L_of_etchant_with_its_parts_together": {"ωB97M-V": 3.7, "PBE0-D3(BJ)": 5.0, "r²SCAN-D4": 5.5, "LC-ωPBE-D3(BJ)": 4.1, "ωB97M-V in C-PCM": 3.3}}, {"celsius": 80, "barrier_by_ωB97M-V_kJ_per_mol": 52.5, "log10_of_the_rate_per_second_with_1_mol_per_L_of_etchant_with_its_parts_together": {"ωB97M-V": 5.1, "PBE0-D3(BJ)": 6.3, "r²SCAN-D4": 6.8, "LC-ωPBE-D3(BJ)": 5.6, "ωB97M-V in C-PCM": 4.8}}], "another_path": {"mechanism": "associative: the centre takes a new group, and the bond breaks afterwards", "points": ["the reactants' complex", "saddle 1", "intermediate 1", {"point": "saddle 4", "what": "Between the two ends of its descents, H40 moves from O15 to N4.", "unstable_mode_per_cm": "868i", "that_mode_mostly_changes": ["O15–H40", "N4–H40"], "free_energy_at_25_C_kJ_per_mol": {"ωB97M-V": -1.5, "PBE0-D3(BJ)": -2.1, "r²SCAN-D4": -9.4, "LC-ωPBE-D3(BJ)": -3.8, "ωB97M-V in C-PCM": -0.5}, "energy_without_thermal_terms_by_ωB97M-V_kJ_per_mol": -76.0, "note": "By ωB97M-V, with the thermal terms, it lies under a neighbouring minimum, and so is no barrier from that side.", "centre": "Si2", "centre's_charge": 1.87, "centre's_neighbours": [{"atoms": "Si2–N6", "group": "NH(Si), which leaves", "length_ang": 1.723, "bond_order": 0.76, "charge": -1.18, "hydrogen_bonds_accepted": 0}, {"atoms": "Si2–F1", "group": "F", "length_ang": 1.656, "bond_order": 0.57, "charge": -0.61, "hydrogen_bonds_accepted": 0, "angle_from_the_leaving_atom": 119}, {"atoms": "Si2–F3", "group": "F", "length_ang": 1.729, "bond_order": 0.48, "charge": -0.64, "hydrogen_bonds_accepted": 0, "angle_from_the_leaving_atom": 90}, {"atoms": "Si2–N4", "group": "NH₂(Si)", "length_ang": 1.902, "bond_order": 0.51, "charge": -1.03, "hydrogen_bonds_accepted": 0, "angle_from_the_leaving_atom": 93}, {"atoms": "Si2–O8", "group": "OH", "length_ang": 1.683, "bond_order": 0.68, "charge": -0.88, "hydrogen_bonds_accepted": 1, "angle_from_the_leaving_atom": 125}], "other_changing_bonds": [{"atoms": "N4–H40", "length_ang": 1.228, "bond_order": 0.5}, {"atoms": "O15–H40", "length_ang": 1.303, "bond_order": 0.36}]}, {"point": "intermediate 3", "what": "an adduct", "molecules": "Si₃H₁₀N₂OF₂ + C₄H₁₂N⁺ + OH⁻ + 2 H₂O", "free_energy_at_25_C_kJ_per_mol": {"ωB97M-V": 0.3, "PBE0-D3(BJ)": 2.9, "r²SCAN-D4": -5.7, "LC-ωPBE-D3(BJ)": 3.6, "ωB97M-V in C-PCM": -9.5}, "energy_without_thermal_terms_by_ωB97M-V_kJ_per_mol": -79.4, "note": "It's the same molecule as intermediate 2, but for its conformer and any protons away from the centre, with a like group named as the one that leaves. So no saddle need be crossed between them.", "centre": "Si2", "centre's_charge": 1.88, "centre's_neighbours": [{"atoms": "Si2–N6", "group": "NH(Si), which leaves", "length_ang": 1.719, "bond_order": 0.78, "charge": -1.2, "hydrogen_bonds_accepted": 0}, {"atoms": "Si2–F1", "group": "F", "length_ang": 1.657, "bond_order": 0.56, "charge": -0.6, "hydrogen_bonds_accepted": 0, "angle_from_the_leaving_atom": 120}, {"atoms": "Si2–F3", "group": "F", "length_ang": 1.704, "bond_order": 0.5, "charge": -0.63, "hydrogen_bonds_accepted": 0, "angle_from_the_leaving_atom": 92}, {"atoms": "Si2–N4", "group": "NH₂(Si)", "length_ang": 2.013, "bond_order": 0.41, "charge": -0.96, "hydrogen_bonds_accepted": 0, "angle_from_the_leaving_atom": 90}, {"atoms": "Si2–O8", "group": "OH", "length_ang": 1.648, "bond_order": 0.75, "charge": -0.93, "hydrogen_bonds_accepted": 0, "angle_from_the_leaving_atom": 125}]}, "intermediate 2", "saddle 3", "the products' complex"], "barrier_at_25_C_kJ_per_mol": {"ωB97M-V": 54.1, "PBE0-D3(BJ)": 45.3, "r²SCAN-D4": 42.6, "LC-ωPBE-D3(BJ)": 49.4, "ωB97M-V in C-PCM": 60.4}}, "net_reaction": {"about": "That bond's reaction with the neutral reagent, between separate molecules in the continuum with no explicit water, each at 1 mol/L but for water, which is pure. Against eight measured equilibria, ωB97M-V's net reactions are 28 kJ/mol (109%) too favourable for the four in which HF replaces a borate's OH, and 6 (47%) off on average for the rest.", "smiles": "F[Si](F)(N[SiH3])N[SiH3] + O >> N[SiH3] + O[Si](F)(F)N[SiH3]", "free_energy_at_25_C_kJ_per_mol": {"ωB97M-V": -32.8, "PBE0-D3(BJ)": -29.5, "r²SCAN-D4": -36.4, "LC-ωPBE-D3(BJ)": -27.0, "CCSD(T)": -32.8, "ωB97M-V in C-PCM": -38.8}, "energy_without_thermal_terms_by_ωB97M-V_kJ_per_mol": -14.2}, "other_saddles_or_held_points": {"about": "These are the structures' own B3LYP-D4 energies, with no thermal terms, above the reactants' complex. None is on the paths above.", "list": [{"between": ["the products' complex", "intermediate 1"], "is_a_saddle": true, "energy_kJ_per_mol": -2.0, "changing_bonds_ang": ["Si–N 1.95", "N–H 1.21", "O–H 1.33"]}, {"between": ["intermediate 1", "an adduct"], "is_a_saddle": true, "energy_kJ_per_mol": -1.7, "changing_bonds_ang": ["O–H 1.05", "O–H 1.48", "O–H 1.16", "O–H 1.28"]}, {"between": ["the reactants' complex", "an adduct"], "is_a_saddle": true, "energy_kJ_per_mol": 18.1, "changing_bonds_ang": ["Si–O 2.91"]}]}, "starts_in_the_search": 8562, "doubts": ["Some of these results are doubtful; see the notes after them."], "series": ["SiF–NHSiH₃, with F or NHSiH₃ on the centre, in which what changes is the number of NHSiH₃ groups on the centre", "Si(NHSiH₃)F₂–NHSiH₃ with each etchant"], "structures_ang": {"the separate cluster": ["F 1.047 -1.564 2.110", "Si 0.684 -1.222 0.575", "F 1.247 -2.531 -0.185", "N -0.971 -1.162 0.260", "Si -2.126 0.134 0.426", "N 1.510 0.198 0.194", "Si 1.306 1.330 -1.116", "H -1.381 -2.060 -0.014", "H -3.137 -0.185 1.464", "H -2.832 0.370 -0.856", "H -1.376 1.348 0.819", "H 2.313 0.393 0.799", "H 1.155 2.708 -0.588", "H 0.088 0.936 -1.858", "H 2.475 1.307 -2.031"], "the reactants' complex": ["F 3.371 -2.171 -0.744", "Si 1.956 -1.503 -0.319", "F 1.977 -1.794 1.274", "N 2.060 0.138 -0.690", "Si 3.409 1.228 -0.735", "N 0.616 -2.268 -0.970", "Si -0.422 -3.520 -0.383", "O -0.315 -1.275 -3.376", "C -1.675 0.874 3.717", "N -1.031 0.964 2.366", "C -1.295 -0.298 1.602", "C -1.603 2.129 1.615", "C 0.447 1.154 2.530", "O -0.231 1.778 -1.692", "O -2.198 -0.190 -1.986", "O 0.893 0.885 -4.074", "H 1.165 0.591 -0.937", "H 4.571 0.565 -0.099", "H 3.774 1.610 -2.124", "H 3.079 2.473 0.004", "H 0.315 -1.905 -1.919", "H -0.602 -4.572 -1.416", "H -1.772 -2.995 -0.044", "H 0.168 -4.126 0.834", "H -0.550 -1.914 -4.063", "H -1.468 1.801 4.264", "H -1.251 0.013 4.247", "H -2.755 0.743 3.579", "H -0.850 -1.136 2.150", "H -2.379 -0.431 1.512", "H -0.843 -0.205 0.609", "H -2.681 1.970 1.496", "H -1.413 3.042 2.192", "H -1.113 2.184 0.637", "H 0.906 1.196 1.536", "H 0.846 0.303 3.094", "H 0.618 2.089 3.075", "H 0.184 1.613 -2.571", "H -0.990 1.151 -1.685", "H -2.308 -0.732 -1.192", "H -1.506 -0.685 -2.557", "H 0.413 -0.004 -3.880", "H 0.485 1.229 -4.881"], "saddle 1": ["F 4.023 -1.442 0.199", "Si 2.606 -1.139 0.916", "F 2.932 -1.360 2.489", "N 1.500 -2.357 0.523", "Si 0.674 -3.512 1.519", "N 2.204 0.490 0.772", "Si 2.185 1.713 2.000", "O 1.942 -1.093 -2.101", "C -1.417 0.478 1.362", "N -2.238 -0.055 0.227", "C -1.340 -0.378 -0.930", "C -2.954 -1.295 0.667", "C -3.240 0.979 -0.192", "O -0.171 3.313 -1.027", "O 0.023 1.368 -3.992", "O 1.554 1.484 -1.833", "H 1.316 -2.400 -0.483", "H -0.437 -4.080 0.720", "H 1.556 -4.622 1.966", "H 0.133 -2.853 2.733", "H 1.949 0.842 -0.180", "H 3.528 1.942 2.595", "H 1.266 1.364 3.114", "H 1.719 2.970 1.369", "H 2.811 -1.217 -2.509", "H -0.679 -0.281 1.643", "H -2.085 0.697 2.203", "H -0.914 1.391 1.024", "H -0.819 0.535 -1.232", "H -0.618 -1.133 -0.605", "H -1.956 -0.760 -1.752", "H -2.209 -2.038 0.970", "H -3.607 -1.042 1.511", "H -3.546 -1.672 -0.176", "H -3.834 0.572 -1.019", "H -2.699 1.875 -0.515", "H -3.884 1.208 0.666", "H 0.505 2.615 -1.301", "H -0.025 3.442 -0.080", "H -0.543 2.152 -3.954", "H 0.610 1.435 -3.174", "H 1.817 -0.090 -2.048", "H 2.364 1.953 -2.080"], "intermediate 1": ["F -1.644 0.372 -1.126", "Si -1.562 -0.879 0.106", "F -1.526 -2.101 1.335", "N -0.568 -1.862 -0.919", "Si 0.127 -3.395 -0.560", "N -0.886 0.269 1.248", "Si -0.093 -0.158 2.728", "O -3.246 -1.054 0.049", "C 3.932 1.597 -1.234", "N 2.639 0.839 -1.282", "C 1.492 1.805 -1.251", "C 2.580 0.032 -2.544", "C 2.553 -0.078 -0.099", "O -3.247 1.706 2.210", "O -3.334 2.517 -0.503", "O -4.765 -0.665 2.280", "H -0.345 -1.474 -1.833", "H 0.928 -3.803 -1.747", "H -0.874 -4.466 -0.307", "H 1.045 -3.372 0.609", "H -4.467 -1.248 2.994", "H -1.053 -0.615 3.764", "H 0.956 -1.200 2.586", "H 0.571 1.074 3.234", "H -4.215 -0.915 1.496", "H 4.758 0.877 -1.253", "H 3.980 2.259 -2.106", "H 3.957 2.182 -0.307", "H 1.583 2.478 -2.112", "H 1.543 2.373 -0.315", "H 0.555 1.239 -1.303", "H 3.424 -0.667 -2.549", "H 2.643 0.716 -3.398", "H 1.631 -0.515 -2.562", "H 2.607 0.527 0.813", "H 1.601 -0.616 -0.148", "H 3.394 -0.780 -0.142", "H -0.550 1.135 0.826", "H -2.426 1.231 1.941", "H -3.414 2.314 0.456", "H -2.726 1.825 -0.825", "H -3.673 -0.477 -0.600", "H -3.885 0.971 2.347"], "saddle 2": ["F -0.228 0.833 2.880", "Si -1.476 0.319 1.921", "F -1.905 -0.807 3.161", "N -1.203 -0.986 0.829", "Si -1.336 -2.675 1.168", "N -0.993 1.630 0.630", "Si -1.369 3.329 0.956", "O -2.940 1.127 2.112", "C 2.375 -0.452 0.802", "N 2.717 -0.570 -0.654", "C 4.179 -0.301 -0.845", "C 2.394 -1.954 -1.130", "C 1.919 0.425 -1.441", "O -2.001 1.028 -1.612", "O -1.212 -1.238 -2.748", "O -4.395 0.940 -0.378", "H -0.962 -0.758 -0.132", "H -0.397 -3.135 2.224", "H -2.703 -3.100 1.567", "H -0.990 -3.392 -0.088", "H 0.016 1.542 0.470", "H -0.414 4.157 0.178", "H -1.227 3.667 2.390", "H -2.743 3.624 0.498", "H -3.507 0.761 2.806", "H 2.591 0.571 1.129", "H 1.310 -0.677 0.925", "H 2.985 -1.172 1.360", "H 4.412 -0.389 -1.913", "H 4.395 0.713 -0.489", "H 4.747 -1.039 -0.267", "H 2.977 -2.671 -0.540", "H 1.321 -2.128 -0.991", "H 2.656 -2.027 -2.192", "H 0.855 0.205 -1.304", "H 2.152 1.430 -1.070", "H 2.193 0.333 -2.498", "H -1.472 1.354 -0.463", "H -3.567 0.981 -0.932", "H -1.729 -1.930 -2.312", "H -1.519 -0.381 -2.322", "H -4.045 1.036 0.529", "H -1.865 1.776 -2.212"], "intermediate 2": ["F -3.347 1.229 1.272", "Si -1.937 0.450 0.909", "F -1.932 -0.243 2.470", "N -1.985 -1.123 0.198", "Si -2.082 -2.629 1.044", "N -2.169 1.269 -0.925", "Si -3.576 0.802 -1.926", "O -0.577 1.313 1.191", "C 1.543 -1.754 -0.450", "N 2.513 -1.260 0.580", "C 1.858 -1.270 1.929", "C 2.932 0.140 0.242", "C 3.717 -2.151 0.601", "O 0.496 2.941 -0.488", "O 0.446 1.172 -2.370", "O -1.756 4.214 -0.608", "H -1.873 -1.218 -0.809", "H -3.311 -2.744 1.870", "H -2.125 -3.695 0.007", "H -0.920 -2.909 1.925", "H -2.182 2.296 -0.778", "H -3.241 -0.475 -2.592", "H -4.768 0.654 -1.069", "H -3.804 1.857 -2.941", "H 1.318 3.334 -0.166", "H 1.255 -2.780 -0.192", "H 0.664 -1.102 -0.443", "H 2.033 -1.728 -1.430", "H 2.582 -0.908 2.668", "H 0.983 -0.613 1.893", "H 1.556 -2.298 2.160", "H 3.404 0.132 -0.748", "H 2.042 0.778 0.234", "H 3.643 0.482 1.003", "H 3.392 -3.168 0.851", "H 4.416 -1.776 1.357", "H 4.182 -2.132 -0.392", "H -1.301 1.109 -1.470", "H -0.147 1.949 0.513", "H 0.568 1.908 -1.676", "H 0.305 1.634 -3.208", "H -0.820 3.823 -0.525", "H -1.996 4.491 0.288"], "saddle 3": ["F -3.609 0.394 -1.247", "Si -2.163 -0.191 -0.699", "F -2.968 -1.446 0.125", "N -1.321 -1.338 -1.674", "Si -1.498 -3.057 -1.603", "N -1.344 1.332 -1.841", "Si -2.235 1.846 -3.300", "O -1.592 0.518 0.650", "C 1.145 -1.909 1.205", "N 2.126 -0.779 1.118", "C 1.847 0.212 2.208", "C 1.993 -0.105 -0.215", "C 3.518 -1.313 1.271", "O -0.823 2.820 0.499", "O 1.720 3.493 0.600", "O -1.668 -0.483 3.132", "H -0.650 -1.011 -2.364", "H -2.870 -3.520 -1.935", "H -0.570 -3.620 -2.620", "H -1.134 -3.642 -0.287", "H -1.236 2.125 -1.169", "H -1.313 2.618 -4.169", "H -2.704 0.648 -4.025", "H -3.357 2.706 -2.877", "H -1.442 3.411 0.948", "H 0.138 -1.502 1.075", "H 1.372 -2.627 0.409", "H 1.244 -2.382 2.188", "H 2.573 1.029 2.129", "H 0.829 0.593 2.077", "H 1.943 -0.298 3.173", "H 2.166 -0.849 -1.001", "H 0.981 0.302 -0.292", "H 2.734 0.700 -0.274", "H 3.596 -1.807 2.247", "H 4.221 -0.474 1.210", "H 3.707 -2.030 0.463", "H -0.376 1.085 -2.076", "H -1.236 1.582 0.633", "H 0.738 3.263 0.572", "H 1.787 4.345 0.145", "H -2.600 -0.505 3.392", "H -1.672 -0.136 2.198"], "the products' complex": ["F 2.583 0.808 -0.685", "Si 1.250 1.853 -1.155", "F -0.038 2.912 -1.616", "N 1.089 2.392 0.487", "Si -0.063 3.505 1.113", "N -2.201 0.720 -2.694", "Si -3.334 0.281 -1.446", "O 0.420 0.507 -1.712", "C 1.330 -1.059 1.973", "N -0.106 -1.476 1.857", "C -0.980 -0.259 1.818", "C -0.295 -2.263 0.595", "C -0.478 -2.321 3.037", "O 3.291 -1.810 -1.139", "O 1.030 -1.876 -2.800", "O 2.252 2.645 -2.254", "H 1.716 1.968 1.166", "H 0.052 4.876 0.547", "H 0.180 3.610 2.579", "H -1.476 3.076 0.932", "H 0.823 -0.976 -2.429", "H -3.162 1.236 -0.328", "H -4.762 0.308 -1.869", "H -3.008 -1.095 -1.004", "H -0.504 0.668 -2.039", "H 1.950 -1.961 2.018", "H 1.446 -0.466 2.888", "H 1.593 -0.461 1.094", "H -2.023 -0.583 1.732", "H -0.690 0.347 0.953", "H -0.829 0.309 2.743", "H 0.361 -3.140 0.630", "H -1.345 -2.570 0.532", "H -0.034 -1.622 -0.253", "H 0.167 -3.208 3.046", "H -1.530 -2.614 2.938", "H -0.329 -1.731 3.948", "H 3.114 -0.877 -0.902", "H -2.168 0.101 -3.507", "H 1.251 -1.720 -3.730", "H -2.260 1.683 -3.031", "H 2.561 -2.002 -1.768", "H 3.150 2.285 -2.265"], "saddle 4": ["F 1.435 2.711 0.044", "Si 0.215 2.241 1.060", "F 1.195 2.740 2.394", "N -0.845 1.786 -0.452", "Si -1.557 3.093 -1.411", "N 0.212 0.627 1.662", "Si 1.037 0.024 3.054", "O -0.932 3.415 1.436", "C 2.105 -2.655 -2.566", "N 1.459 -1.962 -1.405", "C 0.023 -1.679 -1.730", "C 1.532 -2.840 -0.193", "C 2.175 -0.674 -1.130", "O -2.124 -2.098 1.357", "O -2.719 0.240 0.254", "O -3.405 2.083 2.097", "H -0.271 1.201 -1.068", "H -1.783 2.571 -2.783", "H -2.858 3.478 -0.827", "H -0.668 4.273 -1.496", "H -0.363 -0.056 1.175", "H 2.512 0.191 2.974", "H 0.585 0.636 4.331", "H 0.752 -1.434 3.126", "H -0.697 3.968 2.195", "H 1.571 -3.594 -2.752", "H 3.153 -2.854 -2.312", "H 2.042 -1.999 -3.442", "H -0.480 -2.631 -1.939", "H -0.014 -1.025 -2.608", "H -0.441 -1.187 -0.869", "H 1.001 -3.775 -0.407", "H 1.060 -2.317 0.646", "H 2.587 -3.040 0.029", "H 2.091 -0.032 -2.015", "H 1.707 -0.195 -0.263", "H 3.227 -0.900 -0.919", "H -3.318 0.136 -0.500", "H -2.339 -1.222 0.914", "H -1.759 1.034 -0.126", "H -1.217 -2.296 1.084", "H -2.628 2.658 1.954", "H -3.258 1.359 1.427"], "intermediate 3": ["F -0.110 3.890 1.131", "Si 0.184 2.290 0.816", "F 1.719 2.457 1.536", "N -1.687 2.298 0.071", "Si -2.146 3.659 -0.999", "N -0.276 1.084 1.951", "Si 0.644 0.543 3.307", "O 0.847 1.986 -0.662", "C 1.256 -2.169 -1.910", "N 1.597 -2.249 -0.453", "C 0.340 -2.142 0.357", "C 2.269 -3.557 -0.167", "C 2.518 -1.121 -0.094", "O -2.337 -0.106 -1.182", "O -2.676 -0.756 1.336", "O -0.526 0.877 -2.697", "H -1.921 1.378 -0.403", "H -3.215 3.191 -1.912", "H -2.652 4.762 -0.156", "H -0.972 4.087 -1.784", "H -1.152 0.573 1.805", "H 1.937 -0.100 2.956", "H 0.942 1.631 4.274", "H -0.183 -0.476 4.008", "H 0.302 1.643 -1.416", "H 2.185 -2.236 -2.488", "H 0.755 -1.213 -2.098", "H 0.590 -3.004 -2.158", "H -0.334 -2.956 0.064", "H -0.121 -1.171 0.157", "H 0.602 -2.228 1.418", "H 1.579 -4.368 -0.430", "H 2.516 -3.596 0.901", "H 3.181 -3.619 -0.772", "H 3.430 -1.214 -0.695", "H 2.009 -0.175 -0.308", "H 2.752 -1.192 0.975", "H -3.514 -0.352 1.605", "H -3.207 -0.023 -1.597", "H -2.306 2.320 0.889", "H -2.581 -0.529 0.351", "H -1.294 0.444 -2.162", "H -0.947 1.439 -3.364"]}, "notes_on_the_results": {"doubts": ["For saddle 1: the surface is so flat that the vibrations don't confirm it as a saddle."]}, "run_times": ["search by a learned potential (OrbMol-v2) plus a model of solvation (43 atoms): 1,204 s on 32 vCPUs (Intel Xeon).", "convergence of saddles, with the descents to their ends, by B3LYP-D4 in C-PCM water, in PySCF, 7 runs (43 atoms): 1,277 to 3,836 s each on 16 vCPUs (AMD EPYC, Intel Xeon).", "relaxation of the lowest candidates by B3LYP-D4 in C-PCM water, in PySCF, 6 runs (43 atoms): 121 to 2,150 s each on 16 vCPUs (AMD EPYC, Intel Xeon).", "vibrations by B3LYP-D4 in C-PCM water, in PySCF, 18 runs (43 atoms): 1,178 to 2,216 s each on 32 vCPUs (AMD EPYC, Intel Xeon).", "def2-TZVPD single points in PySCF, in four functionals in SMD water, and in ωB97M-V also in C-PCM and a vacuum, 12 runs (43 atoms): 968 to 1,912 s each on 16 vCPUs (AMD EPYC, Intel Xeon).", "search by a learned potential (OrbMol-v2) plus a model of solvation, 3 runs (11 to 28 atoms): 67 to 2,044 s each on 16 vCPUs (AMD EPYC, Intel Xeon).", "relaxation of the lowest candidates by B3LYP-D4 in C-PCM water, in PySCF, 4 runs (3 to 15 atoms): 17 to 218 s each on 4 vCPUs (AMD EPYC).", "vibrations by B3LYP-D4 in C-PCM water, in PySCF, 2 runs (15 to 28 atoms): 170 to 659 s each on 16 vCPUs (AMD EPYC).", "relaxation of the lowest candidates by B3LYP-D4 in C-PCM water, in PySCF (28 atoms): 419 s on 8 vCPUs (AMD EPYC).", "search by a learned potential (OrbMol-v2) plus a model of solvation, 2 runs (3 to 7 atoms): 10 to 22 s each on 4 vCPUs (AMD EPYC).", "vibrations by B3LYP-D4 in C-PCM water, in PySCF, 3 runs (3 to 11 atoms): 7 to 187 s each on 4 vCPUs (AMD EPYC).", "def2-TZVPD single points in PySCF, in four functionals in SMD water, and in ωB97M-V also in C-PCM and a vacuum, 5 runs (3 to 28 atoms): 18 to 758 s each on 4 vCPUs (AMD EPYC)."]}